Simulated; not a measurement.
{"series": "Capture at the (+2/+1) level of Ga_Si in 4H-SiC, alone and with a neighbouring defect", "what_changes": "the neighbour", "about": "These values are gathered from the members' own records, and the series may have further members that aren't given here. A pair of members is compared in the methods that have both. The methods disagree on it if two put it in opposite orders, each by more than any stated margin, and it's otherwise too close to tell if one is within that margin. Signs are counted likewise. A percentage is null where the mean size is within the margin. Agreement between methods doesn't show that they're right.", "quantities": [{"quantity": "the level above the valence band, in eV", "methods_and_checks": ["DFT, in supercells of 120 to 224 sites, with the screened hybrid HSE06, r²SCAN with 1/ε∞ of exact exchange (DD-r²SCAN), the middle-range hybrid HISS and plain r²SCAN. Each has its own band edges and its own curves, along the line between the two charges' minima. A small v is a vacancy. HSE06's levels passed their lab check, missing 55 measured ones, mostly in Si, Ge and GaN, by 0.13 eV on average (10% of the gap), while HISS's and r²SCAN's failed it. HSE06's differences within a host missed by 0.14 eV, nearly their own mean size, its only three in oxides were about 0.4 eV too shallow, and no gate oxide or silicon nitride was checked."], "members": [{"member": "F_C–Ga_Si", "note": "It lies on the hexagonal site of Si and the quasi-cubic site of C. +1 is never the stable charge. Its own record has further notes.", "HSE06": 1.65, "DD-r²SCAN": 1.75, "HISS": 2.01, "r²SCAN": 1.21}, {"member": "Cl_C–Ga_Si", "note": "It lies on the hexagonal site of Si and the quasi-cubic site of C. Its own record has further notes.", "HSE06": 2.25, "DD-r²SCAN": 2.35, "HISS": 2.62, "r²SCAN": 1.78}], "agreement": {"margin": 0.03, "all methods": {"on_each_member's_sign": {"agree": 2, "disagree": 0}, "on_each_pair's_order": {"agree": 1, "disagree": 0}}, "DD-r²SCAN against HSE06": {"on_each_member's_sign": {"agree": 2, "disagree": 0}, "on_each_pair's_order": {"agree": 1, "disagree": 0}, "mean_difference": 0.1, "mean_absolute_difference_as_percent_of_the_mean_size": 5.1, "mean_absolute_difference_in_changes_between_members_as_percent_of_their_mean_size": 0.0}, "HISS against HSE06": {"on_each_member's_sign": {"agree": 2, "disagree": 0}, "on_each_pair's_order": {"agree": 1, "disagree": 0}, "mean_difference": 0.365, "mean_absolute_difference_as_percent_of_the_mean_size": 18.7}, "r²SCAN against HSE06": {"on_each_member's_sign": {"agree": 2, "disagree": 0}, "on_each_pair's_order": {"agree": 1, "disagree": 0}, "mean_difference": -0.455, "mean_absolute_difference_as_percent_of_the_mean_size": 23.3, "mean_absolute_difference_in_changes_between_members_as_percent_of_their_mean_size": 5.0}}}, {"quantity": "the mean of the two charges' relaxation energies, in eV", "methods_and_checks": ["DFT, in supercells of 120 to 224 sites, with the screened hybrid HSE06, r²SCAN with 1/ε∞ of exact exchange (DD-r²SCAN), the middle-range hybrid HISS and plain r²SCAN. Each has its own band edges and its own curves, along the line between the two charges' minima. A small v is a vacancy. These missed their lab check: 20 in HSE06, mostly in GaN, were too large by 0.17 eV on average (53% of their mean), as an offset and not a factor, though changes within a host were good to 28%."], "members": [{"member": "F_C–Ga_Si", "note": "It lies on the hexagonal site of Si and the quasi-cubic site of C. +1 is never the stable charge. Its own record has further notes.", "HSE06": 0.62, "DD-r²SCAN": 0.71, "HISS": 0.76, "r²SCAN": 0.59}, {"member": "Cl_C–Ga_Si", "note": "It lies on the hexagonal site of Si and the quasi-cubic site of C. Its own record has further notes.", "HSE06": 0.49, "DD-r²SCAN": 0.59, "HISS": 0.62, "r²SCAN": 0.49}], "agreement": {"margin": 0.03, "all methods": {"on_each_member's_sign": {"agree": 2, "disagree": 0}, "on_each_pair's_order": {"agree": 1, "disagree": 0}}, "DD-r²SCAN against HSE06": {"on_each_member's_sign": {"agree": 2, "disagree": 0}, "on_each_pair's_order": {"agree": 1, "disagree": 0}, "mean_difference": 0.095, "mean_absolute_difference_as_percent_of_the_mean_size": 17.1, "mean_absolute_difference_in_changes_between_members_as_percent_of_their_mean_size": 7.7}, "HISS against HSE06": {"on_each_member's_sign": {"agree": 2, "disagree": 0}, "on_each_pair's_order": {"agree": 1, "disagree": 0}, "mean_difference": 0.135, "mean_absolute_difference_as_percent_of_the_mean_size": 24.3, "mean_absolute_difference_in_changes_between_members_as_percent_of_their_mean_size": 7.7}, "r²SCAN against HSE06": {"on_each_member's_sign": {"agree": 2, "disagree": 0}, "on_each_pair's_order": {"agree": 1, "disagree": 0}, "mean_difference": -0.015, "mean_absolute_difference_as_percent_of_the_mean_size": 2.7, "mean_absolute_difference_in_changes_between_members_as_percent_of_their_mean_size": 23.1}}}, {"quantity": "the classical barrier to capturing a hole, in eV, where the level is in the gap and the curves give one under 2.5", "methods_and_checks": ["DFT, in supercells of 120 to 224 sites, with the screened hybrid HSE06, r²SCAN with 1/ε∞ of exact exchange (DD-r²SCAN), the middle-range hybrid HISS and plain r²SCAN. Each has its own band edges and its own curves, along the line between the two charges' minima. A small v is a vacancy. These missed their lab check: half of 16 in HSE06 were 0.12 to 2.3 eV where the measured activation energy is under 0.09, so a high one doesn't show that the real capture is slow."], "members": [{"member": "F_C–Ga_Si", "note": "It lies on the hexagonal site of Si and the quasi-cubic site of C. +1 is never the stable charge. Its own record has further notes."}, {"member": "Cl_C–Ga_Si", "note": "It lies on the hexagonal site of Si and the quasi-cubic site of C. Its own record has further notes. HSE06's, DD-r²SCAN's and HISS's rest on an extended curve."}]}]}